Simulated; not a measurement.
{"formula": "K3Cu2NiBr9", "space_group": "C2/m", "property": "orbital make-up of the electronic states", "method": {"name": "r²SCAN+U+rVV10 (U = 3 eV on Cu and 2.4 eV on Ni), with Löwdin's projections of the states", "program": "our DFT code", "known_error": "In our tests on eleven compounds of Cr to Ni, VASP's U, which acts on other orbitals than our DFT code's, gave the d states 1 to 9 points more of the valence edge, in one made the lowest empty state another band's, and moved the d states' centre up by up to 0.4 eV and the anion's p down by up to 0.6 in the five where those were compared, while another choice of orbitals often changes a share by 10 to 60% of itself."}, "notes": ["Our DFT code projects the states on free atoms' orbitals, made orthogonal by Löwdin's method, and our own script averages over energy, so counts and shares are approximate.", "A shell's centre is the mean energy of the middle 80% of its filled states, over all its element's atoms, and its marks are the means around their 10% and 90% points. Its count includes its share of the bonds, so a formally empty shell has one too.", "Energies are from the valence-band top, and states are counted down to −12 eV, or −17 for K 3p and Br 4p. A shell may have gaps between its marks, so its centre is a mean and needn't be a level. Weight in a distant band can pull a mark far out, and the centre too.", "The U lowers the filled states of the shell that it acts on and raises the empty ones, so these figures depend on its size.", "The shares of the highest filled and the lowest empty state are means over any states that are degenerate with them. Those within 0.3 eV can differ, since a flatter band nearby can outweigh that state.", "The rest of the states lies in shells that aren't named, such as most elements' outer s, or in no orbital, as between the atoms. Most metals' empty p shells aren't projected on, so their neighbours' counts and shares take in part of that weight.", "These states are calculated without spin–orbit coupling, which would split Br 4p.", "The remaining notes are on the crystal's structure and ground state.", "In our tests on five chlorides and bromides, the gap in r²SCAN with a U was up to 1.5 eV too narrow.", "r²SCAN+U+rVV10 can choose the wrong magnetic order, or give one to a crystal that really has none.", "Where Cu is beyond divalent, the gap and the moments can be false: r²SCAN with a U gave both to LaCuO₃, whose films are paramagnetic metals (Wang et al., arXiv:2504.07369, 2025).", "With a U, an order of the d orbitals can distort a crystal far more than it really does."], "caution": "The crystal's structure or ground state is in some doubt; see the notes after the results.", "values": {"filled_shells": {"K 3p": {"electrons_per_atom": 6.0, "centre_eV": -12.41, "lower_mark_eV": -12.5, "upper_mark_eV": -12.4}, "Cu 3d": {"electrons_per_atom": 9.6, "centre_eV": -3.2, "lower_mark_eV": -4.3, "upper_mark_eV": -1.6}, "Ni 3d": {"electrons_per_atom": 8.3, "centre_eV": -3.75, "lower_mark_eV": -5.4, "upper_mark_eV": -1.7}, "Br 4p": {"electrons_per_atom": 5.6, "centre_eV": -1.85, "lower_mark_eV": -4.2, "upper_mark_eV": -0.5}}, "shares_within_0.3_eV_of_the_valence_band_top_percent": {"Br 4p": 88, "Cu 3d": 9, "Ni 3d": 1, "the rest": 1}, "shares_within_0.3_eV_of_the_conduction_band_bottom_percent": {"Br 4p": 58, "Cu 3d": 34, "Ni 3d": 2, "the rest": 5}, "shares_of_the_highest_filled_state_percent": {"Br 4p": 100}, "shares_of_the_lowest_empty_state_percent": {"Br 4p": 56, "Cu 3d": 37, "Ni 3d": 2, "the rest": 6}}, "structure": {"cell": {"a": 13.074, "b": 7.009, "c": 8.842, "beta": 94.06}, "sites": [["K", "2a", 0, 0, 0], ["K", "4i", 0.3378, 0, 0.6779], ["Cu", "4i", 0.3408, 0, 0.1618], ["Ni", "2c", 0, 0, 0.5], ["Br", "2b", 0, 0.5, 0], ["Br", "4e", 0.25, 0.25, 0], ["Br", "4i", 0.1302, 0, 0.3183], ["Br", "8j", 0.1112, 0.257, 0.6471]], "relaxed_in": "r²SCAN+U+rVV10 (U = 3 eV on Cu and 2.4 eV on Ni)", "starting_structure": "a calculated one from the Alexandria database"}, "ground_state": {"method": "r²SCAN+U+rVV10", "program": "our DFT code", "energy_above_hull_meV_per_atom": 61, "magnetic_order": "antiferromagnetic", "kind_of_order_is_decided_in_this_method": false}, "notes_on_the_results": {"notes": ["The highest energy at which K 3p holds most of the states is −12.33 eV, and the next band begins 6.60 eV above that.", "The remaining notes are on the crystal's structure and ground state.", "The crystal's relaxation began in space group P-3m1 with 15 atoms in the primitive cell, and didn't keep that symmetry.", "The magnetic order is undecided, since the orders that were compared may have ended in different structures or states.", "Against the structure on which the magnetic orders were first compared, the lowest one's relaxation strains the crystal by up to 6.6% and shifts atoms by up to 0.46 Å.", "The electrons with a U may settle in several states, and this is the lowest that a search found in this cell."]}, "run_times": {"this_property": ["Our DFT code, r²SCAN+U+rVV10 single point with density of states (60 atoms, 5×5×5 k-mesh, 9×9×9 k-mesh for the density of states, spin-polarised): 35 min on 32 vCPUs (Intel Xeon)."]}}